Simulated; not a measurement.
{"formula": "SiC", "crystal": "4H-SiC", "space_group": "P6_3mc", "property": "how much a point defect lowers the lattice thermal conductivity", "of": {"defect": "F on C's site", "site": "2b (0.3333, 0.6667, 0.4381)", "charge": 1, "unpaired_electrons": 0, "guest's_distance_from_that_site_in_r²SCAN_Å": 0.79, "masses_amu": {"F": 19.0, "C": 12.0}, "1e20_per_cm3_as_percent_of_the_atoms": 0.1}, "series": ["Defects on C's site in 4H-SiC, at a charge of +1, as scatterers of heat", "F on C's site in 4H-SiC, at each charge, as a scatterer of heat", "F on C's site in different crystals, at a charge of +1, as a scatterer of heat"], "method": {"programs": "VASP 6.6.1 for the forces, phono3py 4.13 for three-phonon scattering and the Boltzmann equation, FourPhonon 1.3 for four-phonon scattering, and our own scripts for the sum over the three lowest branches, isotope scattering (by Tamura's formula), relaxations, force constants and T-matrix", "steps": ["The defect's spin and starting structure were taken from a separate search of ours in VASP, among several structures. By that search's energies in r²SCAN, set against HSE06's band edges, this is its stable charge for Fermi levels from 1.32 to 2.75 eV above the valence-band top, in a gap of 3.14 eV.", "It was relaxed in r²SCAN in supercells of 72 and 256 sites, and from r²SCAN's structure in HSE06 and in PBEsol in 72, each at that method's own lattice constants, in a uniform background charge. Since one k-point can distort a defect in the small supercell, r²SCAN relaxed it there with 3 symmetric ones, and the force that one alone then leaves was taken out of the other two methods' relaxations. Its distances and stretching constants are given for the large supercell in r²SCAN, and for the small one in the other two.", "In each of those, force constants were calculated for the guest and its first neighbours, and for any far-moved or spin-bearing atoms and their neighbours, by moves of ±0.02 Å, with symmetry used for equivalent atoms. In r²SCAN's small supercell that was done for the nearest 19 atoms, out to about the second neighbours, and every method takes the outer ones' part from there. HSE06 and PBEsol take the change from the small supercell to the large one from r²SCAN. Further out, to about 8 Å, the change in the force constants comes from the defect's strain and the pure crystal's third-order constants.", "Each phonon's rate of scattering is the T-matrix's, which holds to all orders for one defect in an endless crystal (after Mingo and others, 2010). It's averaged over the defect's orientations, multiplied by the concentration, and added to the phonon's other rates. A rate that is given for a frequency is a weighted mean over the phonons within about 12% of it, each scaled to it as the fourth power (or within about 20% and as the square, for the pure crystal's). So near a sharp resonance it can be far from the rate at that very frequency. Mass and bonds interfere, so their separate parts don't add up to the whole. A resonance here is a frequency at which one scattering channel's phase shift rises through an odd multiple of π/2, where that channel scatters as strongly as it can. It may be sharp or very broad, and is counted only if the shift goes on by at least 0.1π before it falls back. The shifts are found with the crystal's spectrum smoothed over about 0.2% of its highest frequency, so a resonance that needs a sharper feature of that spectrum, such as a flat band's edge, isn't counted. In 200 tests on coarser grids of frequencies and wavevectors, 96% gave the same result within 3%. In the others the lowest resonance moved by up to 60%, or was found on only one grid.", "The pure crystal was relaxed in each method, at 0 K and with no thermal expansion. HSE06's was relaxed in r²SCAN with the hybrid's change in the forces and stress added, as found in a supercell of 72 atoms.", "Its harmonic force constants come from moving each atom by ±0.02 Å, in r²SCAN in a supercell of 256 atoms. HSE06's and PBEsol's are those, plus the method's own difference from r²SCAN in 72 atoms. Each supercell has one k-point, away from Γ, and a cutoff of 420 eV. The dipoles' long-range part has VASP's Born charges in PBEsol, and the electronic permittivity in r²SCAN from our DFT code. It's multiplied by 1.02 in HSE06 and 0.92 in PBEsol, as fitted to their distant force constants.", "Its third- and fourth-order constants were fitted to the forces in small, randomly shaken supercells, in r²SCAN and in PBEsol. HSE06 has no fit of its own. It takes r²SCAN's, with the third order multiplied by 1.03, the ratio of the two methods' cubic forces in one shaken supercell.", "The conductivity is the lattice's alone, with three-phonon, four-phonon and natural isotope scattering, and is a mean over directions unless one is named. Relaxation times were summed over a mesh of 3,703 wavevectors, except in the three lowest branches, which our own script summed over 6,000 distinct ones that crowd towards Γ. There the three- and four-phonon rates are interpolated, with the three-phonon ones near Γ calculated on meshes two and four times as fine. For longer waves than were calculated, both are taken to fall as the square of the frequency. What the full solution of the Boltzmann equation adds to the relaxation times' result was taken from a mesh of 1,125 wavevectors, and the tunnelling between branches was added."], "known_error": "This method missed our pass mark against measurements at 300 K. For 11 impurities that give few free carriers, r²SCAN's added thermal resistivity is typically off by a factor of 1.6, either way, where the mark was 1.5. The worst three are off by 2.5 to 3, and the conductivity itself typically by 22%. Of 21 pairs of their samples that differ clearly, 15 are in the right order. A twelfth impurity gave no result. It's much worse for dopants that give free carriers. For five in Si, 3C-SiC and GaN, the measured added resistivity is typically four times r²SCAN's, and can be far more, probably because the carriers' own scattering is left out. So these values aren't those of a crystal with that many free carriers. The change in the force constants is cut off beyond the nearest atoms, in every method alike. Against r²SCAN's own forces for a frozen sound wave, on ten dopants, that put the bonds' part of the scattering off by about 10% in the middle of the acoustic band, and by a typical factor of 1.5 (2.7 at worst) at the lowest frequencies tested, either way. Against published calculations of 12 defects, r²SCAN's added resistivity is within 40% for nine. For three shallow dopants it's about two to four times smaller than theirs, which we haven't explained."}, "results": {"r²SCAN": {"mean_conductivity_at_300_K_without_free_carriers_W_per_m_K": {"pure": 412, "1e17 per cm³": 410, "1e18 per cm³": 391, "1e19 per cm³": 303, "1e20 per cm³": 152, "1e21 per cm³": 52.3}, "defects_per_cm3_that_lower_it_by": {"a tenth": 2.2e+18, "half": 4.3e+19}, "with_1e20_defects_per_cm3": {"fall_at_300_K_percent": 63, "added_thermal_resistivity_at_300_K_m_K_per_kW": 4.1, "conductivity_at_300_K_with_part_of_the_scattering_W_per_m_K": {"the change of mass alone": 399, "the change of the bonds alone": 160}, "other_conductivities_W_per_m_K": {"across c, at 300 K": {"pure": 438, "with_defects": 157}, "along c, at 300 K": {"pure": 360, "with_defects": 142}, "at 200 K": {"pure": 898, "with_defects": 241}, "at 400 K": {"pure": 260, "with_defects": 115}, "at 600 K": {"pure": 150, "with_defects": 81.3}, "with boundaries that limit free paths to 20 nm, at 300 K": {"pure": 32.1, "with_defects": 24.2}, "with boundaries that limit free paths to 100 nm, at 300 K": {"pure": 93.8, "with_defects": 48.1}, "with boundaries that limit free paths to 1000 nm, at 300 K": {"pure": 233, "with_defects": 77.4}}, "below_which_half_of_the_heat_is_carried_by_relaxation_times_at_300_K": {"frequency_THz": {"pure": 5.1}, "free_path_nm": {"pure": 700}}, "mean_scattering_rates_of_phonons_at_300_K_per_ns": {"2 THz": {"by_the_defects": 0.94, "by_their_mass_alone": 0.0044, "by_their_bonds_alone": 0.87, "in_the_pure_crystal": 1.9}, "3 THz": {"by_the_defects": 7.6, "by_their_mass_alone": 0.023, "by_their_bonds_alone": 6.1, "in_the_pure_crystal": 6.6}, "4 THz": {"by_the_defects": 180, "by_their_mass_alone": 0.075, "by_their_bonds_alone": 35, "in_the_pure_crystal": 6.6}, "6 THz": {"by_the_defects": 190, "by_their_mass_alone": 0.44, "by_their_bonds_alone": 210, "in_the_pure_crystal": 22}, "8 THz": {"by_the_defects": 110, "by_their_mass_alone": 2.4, "by_their_bonds_alone": 110, "in_the_pure_crystal": 30}, "12 THz": {"by_the_defects": 100, "by_their_mass_alone": 2.5, "by_their_bonds_alone": 95, "in_the_pure_crystal": 100}}}, "lowest_resonance": {"frequency_THz": 4.0}, "the_guest's_neighbours": [{"to": "1 Si", "distance_Å": 1.77, "stretching_constant_eV_per_Å2": 4.3}, {"to": "1 Si", "distance_Å": 1.83, "stretching_constant_eV_per_Å2": 1.1}, {"to": "1 C", "distance_Å": 2.47, "stretching_constant_eV_per_Å2": 4.8}, {"to": "2 Si", "distance_Å": 2.52, "stretching_constant_eV_per_Å2": 2.1}], "C's_neighbours_in_the_pure_crystal": [{"to": "3 Si", "distance_Å": 1.88, "stretching_constant_eV_per_Å2": 10.3}, {"to": "1 Si", "distance_Å": 1.89, "stretching_constant_eV_per_Å2": 9.6}], "principal_stiffnesses_against_moving_that_atom_alone_eV_per_Å2": {"F": [2.2, 8.4, 11.3], "C in the pure crystal": [25.0, 25.5, 25.5]}}, "HSE06": {"mean_conductivity_at_300_K_without_free_carriers_W_per_m_K": {"pure": 454, "1e17 per cm³": 450, "1e18 per cm³": 425, "1e19 per cm³": 320, "1e20 per cm³": 156, "1e21 per cm³": 52.0}, "defects_per_cm3_that_lower_it_by": {"a tenth": 1.8e+18, "half": 3.6e+19}, "with_1e20_defects_per_cm3": {"fall_at_300_K_percent": 66, "added_thermal_resistivity_at_300_K_m_K_per_kW": 4.2, "conductivity_at_300_K_with_part_of_the_scattering_W_per_m_K": {"the change of mass alone": 439, "the change of the bonds alone": 164}, "other_conductivities_W_per_m_K": {"across c, at 300 K": {"pure": 482, "with_defects": 161}, "along c, at 300 K": {"pure": 396, "with_defects": 145}, "at 200 K": {"pure": 973, "with_defects": 239}, "at 400 K": {"pure": 287, "with_defects": 120}, "at 600 K": {"pure": 165, "with_defects": 85.1}, "with boundaries that limit free paths to 20 nm, at 300 K": {"pure": 33.0, "with_defects": 24.8}, "with boundaries that limit free paths to 100 nm, at 300 K": {"pure": 98.2, "with_defects": 49.5}, "with boundaries that limit free paths to 1000 nm, at 300 K": {"pure": 251, "with_defects": 78.9}}, "below_which_half_of_the_heat_is_carried_by_relaxation_times_at_300_K": {"frequency_THz": {"pure": 5.1}, "free_path_nm": {"pure": 820}}, "mean_scattering_rates_of_phonons_at_300_K_per_ns": {"2 THz": {"by_the_defects": 1.1, "by_their_mass_alone": 0.0044, "by_their_bonds_alone": 1.0, "in_the_pure_crystal": 1.8}, "3 THz": {"by_the_defects": 9.1, "by_their_mass_alone": 0.023, "by_their_bonds_alone": 7.2, "in_the_pure_crystal": 6.0}, "4 THz": {"by_the_defects": 200, "by_their_mass_alone": 0.075, "by_their_bonds_alone": 44}, "6 THz": {"by_the_defects": 170, "by_their_mass_alone": 0.44, "by_their_bonds_alone": 200, "in_the_pure_crystal": 20}, "8 THz": {"by_the_defects": 110, "by_their_mass_alone": 2.5, "by_their_bonds_alone": 110, "in_the_pure_crystal": 30}, "12 THz": {"by_the_defects": 100, "by_their_mass_alone": 2.6, "by_their_bonds_alone": 95, "in_the_pure_crystal": 91}}}, "lowest_resonance": {"frequency_THz": 4.0}, "the_guest's_neighbours": [{"to": "1 Si"}, {"to": "1 Si", "distance_Å": 1.83, "stretching_constant_eV_per_Å2": 1.1}, {"to": "1 C", "distance_Å": 2.46, "stretching_constant_eV_per_Å2": 4.9}, {"to": "2 Si", "distance_Å": 2.5, "stretching_constant_eV_per_Å2": 2.1}], "C's_neighbours_in_the_pure_crystal": [{"to": "3 Si", "distance_Å": 1.88, "stretching_constant_eV_per_Å2": 10.8}, {"to": "1 Si", "distance_Å": 1.89, "stretching_constant_eV_per_Å2": 10.1}], "principal_stiffnesses_against_moving_that_atom_alone_eV_per_Å2": {"F": [2.2, 8.4, 11.3], "C in the pure crystal": [25.8, 26.3, 26.3]}}, "PBEsol": {"mean_conductivity_at_300_K_without_free_carriers_W_per_m_K": {"pure": 415, "1e17 per cm³": 410, "1e18 per cm³": 379, "1e19 per cm³": 276, "1e20 per cm³": 126, "1e21 per cm³": 38.8}, "defects_per_cm3_that_lower_it_by": {"a tenth": 1.2e+18, "half": 2.8e+19}, "with_1e20_defects_per_cm3": {"fall_at_300_K_percent": 70, "conductivity_at_300_K_with_part_of_the_scattering_W_per_m_K": {"the change of mass alone": 401, "the change of the bonds alone": 130}, "other_conductivities_W_per_m_K": {"across c, at 300 K": {"pure": 440, "with_defects": 131}, "along c, at 300 K": {"pure": 363, "with_defects": 117}, "at 200 K": {"pure": 888, "with_defects": 182}, "at 400 K": {"pure": 262, "with_defects": 100}, "at 600 K": {"pure": 151, "with_defects": 73.0}, "with boundaries that limit free paths to 20 nm, at 300 K": {"pure": 31.6, "with_defects": 23.8}, "with boundaries that limit free paths to 100 nm, at 300 K": {"pure": 92.0, "with_defects": 46.8}, "with boundaries that limit free paths to 1000 nm, at 300 K": {"pure": 230, "with_defects": 70.3}}, "below_which_half_of_the_heat_is_carried_by_relaxation_times_at_300_K": {"frequency_THz": {"pure": 4.9}, "free_path_nm": {"pure": 850}}, "mean_scattering_rates_of_phonons_at_300_K_per_ns": {"2 THz": {"by_the_defects": 2.8, "by_their_mass_alone": 0.0051, "by_their_bonds_alone": 2.5, "in_the_pure_crystal": 2.2}, "3 THz": {"by_the_defects": 79, "by_their_mass_alone": 0.026, "by_their_bonds_alone": 27, "in_the_pure_crystal": 6.0}, "4 THz": {"by_the_defects": 290, "by_their_mass_alone": 0.088, "by_their_bonds_alone": 360, "in_the_pure_crystal": 5.8}, "6 THz": {"by_the_defects": 130, "by_their_mass_alone": 0.55, "by_their_bonds_alone": 150, "in_the_pure_crystal": 23}, "8 THz": {"by_the_defects": 100, "by_their_mass_alone": 3.2, "by_their_bonds_alone": 99, "in_the_pure_crystal": 35}, "12 THz": {"by_the_defects": 100, "by_their_mass_alone": 2.3, "by_their_bonds_alone": 99, "in_the_pure_crystal": 100}}}, "lowest_resonance": {"frequency_THz": 3.3}, "the_guest's_neighbours": [{"to": "1 Si"}, {"to": "1 Si", "distance_Å": 1.89, "stretching_constant_eV_per_Å2": 0.2}, {"to": "2 Si", "distance_Å": 2.49, "stretching_constant_eV_per_Å2": 2.0}, {"to": "1 C", "distance_Å": 2.5, "stretching_constant_eV_per_Å2": 4.1}], "C's_neighbours_in_the_pure_crystal": [{"to": "3 Si", "distance_Å": 1.88, "stretching_constant_eV_per_Å2": 10.4}, {"to": "1 Si", "distance_Å": 1.9, "stretching_constant_eV_per_Å2": 9.7}], "principal_stiffnesses_against_moving_that_atom_alone_eV_per_Å2": {"F": [1.5, 5.7, 9.7], "C in the pure crystal": [23.9, 24.5, 24.5]}}}, "structure": {"host": {"cell_in_Å": {"r²SCAN": {"a": 3.076, "c": 10.071}, "HSE06": {"a": 3.069, "c": 10.048}, "PBEsol": {"a": 3.079, "c": 10.08}}, "sites_in_r²SCAN": [["Si", "2a", 0.0, 0.0, 0.0], ["Si", "2b", 0.3333, 0.6667, 0.25], ["C", "2a", 0.0, 0.0, 0.1874], ["C", "2b", 0.3333, 0.6667, 0.4381]], "starting_structure": "a calculated one from the Alexandria database"}, "the_guest's_place_in_r²SCAN_as_fractions_of_the_cell": [0.564, 0.783, 0.388], "nearby_atoms_in_r²SCAN_in_Å_from_the_guest_with_x_along_a_and_y_in_the_plane_of_a_and_b": [["F", 0.0, 0.0, 0.0], ["Si", -0.46, -0.27, -1.68], ["Si", 1.23, 0.71, 1.15], ["C", 1.08, 0.62, -2.13], ["Si", -0.69, -2.09, 1.24], ["Si", -2.15, 0.44, 1.24], ["C", 2.59, -0.3, 0.48], ["C", 1.04, 2.39, 0.48], ["C", -0.53, -2.07, -2.02], ["C", -2.05, 0.57, -2.02], ["Si", 2.58, -0.3, -1.43], ["Si", 1.04, 2.38, -1.43], ["C", -2.04, 2.26, 0.52], ["C", 0.94, -2.9, 0.52], ["C", 0.98, 0.56, 2.97]]}, "notes": {"on all the methods": ["These values are for this defect alone, spread at random, with no clusters or precipitates. The higher concentrations may be far more than the crystal can dissolve.", "A charged defect comes with free carriers or with other defects that balance its charge, and their own scattering is left out, as is any heat that carriers conduct. For a shallow dopant, the free carriers can scatter more than the dopant does.", "The charge's pull on the ions is included only within the supercell. In 16 tests in r²SCAN, carrying it on to 11 Å by Coulomb's law typically raised the added resistivity by about 10% (from −4 to +21%), so it's probably a little low here, unless other charges screen that pull. The rates at the lowest frequencies typically rose by half, and at most nearly threefold, while some others fell. In 56 more tests it moved the lowest resonance by over 10% in about a tenth, and at most by a factor of two.", "In r²SCAN the guest has moved 0.8 Å off the site of the C that it replaces, so it isn't a plain substitution.", "Spin–orbit coupling is left out.", "In r²SCAN, the added resistivity at 1e20 per cm³ changes by 3.4% without the finest mesh of wavevectors, by relaxation times, and by 0.25% if the second neighbours' own force constants come from the strain alone.", "In the small supercell, one k-point leaves a force of up to 0.13 eV/Å in r²SCAN on the structure that was relaxed with several. So the defect feels its periodic images strongly there, and the other methods' differences from r²SCAN are less sure.", "The pure crystal's own force constants and scattering rates were calculated once beforehand, in 392 core-hours, which the runs below leave out.", "VASP prints its BRMIX warning once in a charged cell's first, rough run, since that starts from neutral atoms' density. That one is harmless."], "on HSE06": ["Left free, it lost some of the symmetry of r²SCAN's structure in the small supercell, but gained under 1 meV by that. The single k-point lacks that symmetry too and is the likely cause, so it was relaxed again with the symmetry held, and that is the structure used."], "on PBEsol": ["The guest is held so loosely that it would move by 0.17 Å (root mean square) along its softest direction at 300 K, against 0.05 Å in the pure crystal. Harmonic force constants describe that poorly, so these values are rough.", "Left free, it lost some of the symmetry of r²SCAN's structure in the small supercell, but gained under 1 meV by that. The single k-point lacks that symmetry too and is the likely cause, so it was relaxed again with the symmetry held, and that is the structure used."]}, "run_times": ["r²SCAN relaxation in VASP, 2 runs (72 to 256 atoms): 418 to 1,372 s each on 32 vCPUs (AMD EPYC, Intel Xeon).", "r²SCAN relaxation in VASP (72 atoms): 60 s on 16 vCPUs (AMD EPYC).", "r²SCAN force constants in VASP (72 atoms): 1,529 s on 16 vCPUs (Intel Xeon).", "the change in the force constants, and the supercell's stability, 4 runs: 2 s each on 4 vCPUs (AMD EPYC, Intel Xeon).", "r²SCAN force constants in VASP, 4 runs (256 atoms): 1,598 to 1,957 s each on 32 vCPUs (AMD EPYC).", "the change in the force constants, matched between the supercells, 3 runs: 2 s each on 4 vCPUs (AMD EPYC, Intel Xeon).", "the T-matrix, and the Boltzmann equation in phono3py, 3 runs: 250 to 340 s each on 16 vCPUs (AMD EPYC, Intel Xeon).", "the scattering's phase shifts, for any resonances, 3 runs: 77 to 100 s each on 16 vCPUs (AMD EPYC, Intel Xeon).", "HSE06 relaxation in VASP, 2 runs (72 atoms): 252 to 261 s each on 16 vCPUs (AMD EPYC, Intel Xeon).", "HSE06 force constants in VASP (72 atoms): 1,613 s on 16 vCPUs (Intel Xeon).", "PBEsol relaxation in VASP, 2 runs (72 atoms): 123 to 138 s each on 16 vCPUs (AMD EPYC, Intel Xeon).", "PBEsol force constants in VASP (72 atoms): 322 s on 16 vCPUs (AMD EPYC)."]}